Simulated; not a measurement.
{"formula": "NaSrCuF6", "space_group": "P312", "property": "refractive index and optical absorption", "method": {"name": "r²SCAN by independent particles, moved to HSE06's gap, without excitons, local fields, phonons or spin–orbit coupling", "program": "dft", "known_error": "We have no test on magnets, and in our tests on 54 other crystals with direct gaps over 1.2 eV, it missed the refractive index measured below the gap by 3% on average."}, "notes": ["In a magnet one shift for all transitions is crude, and those within an ion's own shell, which colour many such crystals, are missing.", "The onsets share the error of HSE06's gap. In our tests on 44 magnetic insulators of 3d metals, HSE06 missed the measured gap, mostly an edge of absorption, by 0.7 eV on average, and was usually too wide.", "The remaining notes are on the crystal's structure and ground state.", "r²SCAN can choose the wrong magnetic order, or give one to a crystal that really has none."], "caution": "The crystal's structure or ground state is in some doubt; see the notes after the results.", "values": {"refractive_index_at_long_wavelengths": 1.5, "electronic_permittivity": 2.25, "refractive_index_at_589_nm": 1.52, "birefringence_at_long_wavelengths": 0.003, "birefringence_at_589_nm": 0.003, "abbe_number": 28, "onset_of_direct_absorption_at_1_per_μm_eV": 4.35, "onset_above_band_gap_eV": 0.01, "onset_of_direct_absorption_at_10_per_μm_eV": 4.41, "direct_absorption_at_589_nm_per_μm": 0, "efficiency_of_an_ideal_solar_cell_0.5_μm_thick_by_direct_absorption_percent": 0.0}, "structure": {"cell": {"a": 5.434, "c": 5.068}, "sites": [["Na", "1a", 0, 0, 0], ["Sr", "1d", "1/3", "2/3", 0.5], ["Cu", "1e", "2/3", "1/3", 0], ["F", "6l", 0.3799, 0.0489, 0.7858]], "relaxed_in": "r²SCAN", "starting_structure": "a calculated one from the Alexandria database"}, "ground_state": {"method": "r²SCAN", "program": "dft", "energy_above_hull_meV_per_atom": 4, "magnetic_order": "antiferromagnetic"}, "notes_on_the_results": {"notes": ["Every transition is moved up by 2.03 eV, which makes the least direct gap 4.34 eV, as in HSE06. That is also its band gap.", "The transition across r²SCAN's least direct gap is forbidden or nearly so: its Kane energy 2|p|²/m is under 0.01 eV. The first transition at that point whose mean Kane energy is 1 eV or more lies 2.48 eV higher. But absorption is strong just above that gap, so the transition across the least direct gap doesn't describe the edge.", "Up to 11 eV, the mean ε₂, smoothed by 0.1 eV, has peaks of 2.4 at 5.5 eV and 6.0 at 6.8 eV.", "The remaining notes are on the crystal's structure and ground state.", "Without a U, the gap in r²SCAN of a compound with moments on an open d shell can be several times too narrow."]}, "run_times": {"this_property": ["HSE06 single point with band energies (18 atoms, 32 k-points, bands at 3 k-points, spin-polarised): 49 s on 16 vCPUs (Intel Xeon).", "r²SCAN single point with independent-particle optics (18 atoms, 196 k-points, 146 bands, k·p interpolation between the k-points, spin-polarised): 68 s on 16 vCPUs (Intel Xeon).", "r²SCAN single point with independent-particle optics (18 atoms, 196 k-points, 1 k-point for the optics, 37 empty bands, spin-polarised): 22 s on 16 vCPUs (AMD EPYC).", "Together these used 37 vCPU-minutes."]}}